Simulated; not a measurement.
{"formula": "La3Mg4Ge4", "space_group": "Immm", "property": "orbital make-up of the electronic states", "method": {"name": "r²SCAN, with Löwdin's projections of the states", "program": "our DFT code", "known_error": "In our tests on 61 crystals, our DFT code and VASP agreed within 0.05 eV on a centre and 1 point on a share nine times in ten, but another choice of orbitals often changes a share by 10 to 60% of itself, and typically moves a centre by 0.1 eV, or by 0.3 for an early metal's d and 0.7 for a metal's p."}, "notes": ["Our DFT code projects the states on free atoms' orbitals, made orthogonal by Löwdin's method, and our own script averages over energy, so counts and shares are approximate.", "A shell's centre is the mean energy of the middle 80% of its filled states, over all its element's atoms, and its marks are the means around their 10% and 90% points. Its count includes its share of the bonds, so a formally empty shell has one too.", "Energies are from the Fermi level, and states are counted down to −12 eV, or −17 for La 5d, Ge 4s and Ge 4p. A shell may have gaps between its marks, so its centre is a mean and needn't be a level. Weight in a distant band can pull a mark far out, and the centre too.", "Densities of states are of both spins, and are converged to about 5%, except beside narrow peaks and in dips. Those at the Fermi level are averaged over about 0.1 eV, so beside a steep edge they take in its tail.", "The rest of the states lies in shells that aren't named, such as most elements' outer s, or in no orbital, as between the atoms. Most metals' empty p shells aren't projected on, so their neighbours' counts and shares take in part of that weight.", "The d shell of La is wide enough to take in part of the neighbours' states, so its weight in the filled states and at the Fermi level can be too high.", "The f shell of La is empty in the free atom, so its count is mixed in from other states, and its weight in the filled states and at the Fermi level depends much on the projection."], "caution": "The crystal's structure or ground state is in some doubt; see the notes after the results.", "structure": {"cell": {"a": 4.407, "b": 4.492, "c": 26.769}, "sites": [["La", "2a", 0, 0, 0], ["La", "4j", 0.5, 0, 0.3588], ["Mg", "4i", 0, 0, 0.2502], ["Mg", "4j", 0.5, 0, 0.0935], ["Ge", "4i", 0, 0, 0.4537], ["Ge", "4j", 0.5, 0, 0.1898]], "relaxed_in": "r²SCAN", "starting_structure": "a calculated one from the Open Quantum Materials Database"}, "values": {"filled_shells": {"La 5d": {"electrons_per_atom": 2.4, "centre_eV": -1.78, "lower_mark_eV": -6.2, "upper_mark_eV": -0.2}, "La 4f": {"electrons_per_atom": 0.1, "centre_eV": -1.53, "lower_mark_eV": -4.4, "upper_mark_eV": -0.2}, "Ge 4s": {"electrons_per_atom": 1.5, "centre_eV": -8.72, "lower_mark_eV": -9.8, "upper_mark_eV": -5.9}, "Ge 4p": {"electrons_per_atom": 3.6, "centre_eV": -2.46, "lower_mark_eV": -4.4, "upper_mark_eV": -1.1}}, "states_at_the_fermi_level_per_eV_per_atom": 0.42, "mean_states_per_eV_per_atom_in_ranges_from_the_fermi_level": {"−1.5 to 0 eV": 0.43, "−0.3 to 0 eV": 0.39, "0 to 0.3 eV": 0.29, "0 to 1.5 eV": 0.55}, "shares_at_the_fermi_level_percent": {"La 5d": 62, "Ge 4p": 11, "La 4f": 5, "Ge 4s": 1, "the rest": 21}, "states_at_the_fermi_level_per_eV_per_atom_of_its_element": {"La 5d": 0.97, "La 4f": 0.072, "Ge 4s": 0.01, "Ge 4p": 0.13}}, "ground_state": {"method": "r²SCAN", "program": "our DFT code", "energy_above_hull_meV_per_atom": 58, "magnetic_order": "none"}, "notes_on_the_results": {"notes": ["Within 1.5 eV of the Fermi level the density of states, per eV and atom and averaged over about 0.1 eV, is highest (1.37) at the upper end of that range. Within 1.5 eV of the Fermi level it is lowest (0.20) at +0.40 eV.", "The remaining notes are on the crystal's structure and ground state.", "Another structure of this formula, one from Alexandria in space group Immm too but with its atoms arranged differently, lies 24 meV per atom below the crystal."]}, "run_times": {"this_property": ["Our DFT code, r²SCAN single point with density of states (11 atoms, 8×8×8 k-mesh, 15×15×15 k-mesh for the density of states): 68 s on 16 vCPUs (AMD EPYC)."]}}